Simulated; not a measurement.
{"formula": "SrFeF4", "space_group": "I4/mcm", "property": "electric field gradients and quadrupole couplings", "method": {"name": "r²SCAN+U (U = 2.5 eV on Fe)", "program": "dft", "known_error": "In our tests on 74 crystals, none a known magnet or with a U, 83 quadrupole couplings lay typically 10% from the measured ones, but small ones can be far off, and in four salts with nearly degenerate d orbitals Fe's Mössbauer splittings were mostly 1.6 to 3 times too large."}, "notes": ["The gradients are for atoms at rest. Vzz is the tensor's principal value of largest size. A coupling is the size of eQVzz/h, for the isotope's tabulated quadrupole moment Q (Stone, IAEA, INDC(NDS)-0833, 2021).", "The gradients are those of the magnetic state, whose order, uneven filling of the orbitals or slight distortion can give a site a gradient or an asymmetry that the structure's symmetry forbids. Where it makes a site's atoms differ, the largest is given. An NQR line leaves out the hyperfine field of that order, which would split it.", "The remaining notes are on the crystal's structure and ground state.", "In our tests on five chlorides and bromides, the gap in r²SCAN with a U was up to 1.5 eV too narrow. We have tested no fluoride, whose gap may be several eV too narrow.", "r²SCAN+U can choose the wrong magnetic order, or give one to a crystal that really has none."], "caution": "The crystal's structure or ground state is in some doubt; see the notes after the results.", "structure": {"cell": {"a": 5.697, "c": 10.898}, "sites": [["Sr", "4a", 0, 0, 0.25], ["Fe", "4d", 0, 0.5, 0], ["F", "16l", 0.1767, 0.6767, 0.1261]], "relaxed_in": "r²SCAN+U (U = 2.5 eV on Fe)", "starting_structure": "a calculated one from the Alexandria database"}, "values": {"sites": {"Sr": {"Vzz_1e21_V_per_m2": 2.97, "asymmetry": 0.0, "Vzz_axis": "along c", "isotope": "87Sr", "quadrupole_coupling_size_MHz": 21.9, "highest_NQR_line_MHz": 3.65}, "Fe": {"Vzz_1e21_V_per_m2": -5.37, "asymmetry": 0.64}, "F": {"Vzz_1e21_V_per_m2": 4.63, "asymmetry": 0.49}}}, "ground_state": {"method": "r²SCAN+U", "program": "dft", "energy_above_hull_meV_per_atom": 58, "magnetic_order": "antiferromagnetic", "kind_of_order_is_decided_in_this_method": false}, "notes_on_the_results": {"notes": ["The remaining notes are on the crystal's structure and ground state.", "Another structure of this formula, one built by analogy with a form of BaFeF₄, in space group Cmc2_1, lies 24 meV per atom below the crystal.", "The magnetic order is undecided, since the lowest states are too close to rank with confidence.", "The electrons with a U may settle in several states, and this is the lowest that a search found in this cell."]}, "run_times": {"this_property": ["r²SCAN+U single point with electric field gradients (24 atoms, 128 k-points, spin-polarised): 39 s on 16 vCPUs (AMD EPYC)."]}}